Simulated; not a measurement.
{"formula": "CaZn2AlSi", "space_group": "I-4m2", "property": "relaxed structure and formation energy", "method": {"name": "r²SCAN", "program": "dft", "known_error": "On alloys and other crystals with few anions or none in our tests, it missed measured formation enthalpies by 0.05 eV per atom and volumes by 1.5% on average. Its competing phases and elements may have used any of our builds. Put on one zero, their energies agreed within 0.13 meV per atom in nine of ten, but about one magnetic run in fifty ended in another state."}, "notes": ["A learned potential took the relaxation's first steps, and DFT finished it. No distortion of lower symmetry was looked for, except any that an order of spins or orbitals brings, so the crystal may be unstable against one.", "The hull is built from a list of measured and predicted phases of these elements, in the same method. Most of those were relaxed by a learned potential and then loosely by DFT, which in a few left the potential's cell as it was.", "The states at the Fermi level are averaged over about 0.1 eV.", "The formation energy is relative to fcc Ca, hcp Zn, fcc Al and diamond Si."], "structure": {"cell": {"a": 4.015, "c": 11.243}, "sites": [["Ca", "2a", 0, 0, 0], ["Zn", "4e", 0, 0, 0.3913], ["Al", "2c", 0, 0.5, 0.25], ["Si", "2d", 0, 0.5, 0.75]], "relaxed_in": "r²SCAN", "before_relaxation": {"source": "a calculated one from the Open Quantum Materials Database", "space_group": "I-4m2", "cell": {"a": 4.043, "c": 11.329}, "sites": [["Ca", "2a", 0, 0, 0], ["Zn", "4e", 0, 0, 0.3916], ["Al", "2c", 0, 0.5, 0.25], ["Si", "2d", 0, 0.5, 0.75]]}}, "values": {"formation_energy_eV_per_atom": -0.298, "energy_above_hull_meV_per_atom": 75, "cohesive_energy_eV_per_atom": 2.96, "band_gap_eV": 0.0, "states_at_fermi_level_per_eV_per_atom": 0.17, "unenhanced_sommerfeld_coefficient_mJ_per_K2_per_mol_of_atoms": 0.4, "density_g_per_cm3": 4.14, "volume_Å3_per_atom": 18.13, "magnetic_order": "none", "dimensions_of_bonding": 3, "is_polar": false, "nearest_neighbours_Å": {"Zn–Zn": 2.44, "Zn–Al": 2.56, "Zn–Si": 2.56, "Ca–Zn": 3.09}, "neighbours": {"Ca": "8 Zn at 3.09 Å, 4 Al at 3.45 Å and 4 Si at 3.45 Å", "Zn": "1 Zn at 2.44 Å, 2 Al at 2.56 Å, 2 Si at 2.56 Å and 4 Ca at 3.09 Å", "Al": "4 Zn at 2.56 Å, 4 Si at 2.84 Å and 4 Ca at 3.45 Å [distorted cuboctahedron]", "Si": "4 Zn at 2.56 Å, 4 Al at 2.84 Å and 4 Ca at 3.45 Å [distorted cuboctahedron]"}, "lowest_mixture_of_other_formulas": [{"formula": "CaAl2Si2", "space_group": "P-3m1", "share_of_atoms": 0.296, "formation_energy_eV_per_atom": -0.356, "structure_is_from": "the Materials Project"}, {"formula": "Ca4Zn51", "space_group": "R-3", "share_of_atoms": 0.256, "formation_energy_eV_per_atom": -0.196, "structure_is_from": "the Materials Project"}, {"formula": "CaZnSi", "space_group": "P6_3/mmc", "share_of_atoms": 0.244, "formation_energy_eV_per_atom": -0.53, "structure_is_from": "the Materials Project"}, {"formula": "CaZn2Al2", "space_group": "I4/mmm", "share_of_atoms": 0.203, "formation_energy_eV_per_atom": -0.338, "structure_is_from": "the Materials Project"}], "energy_above_that_mixture_meV_per_atom": 55}, "notes_on_the_results": {"notes": ["The crystal lies 75 meV per atom above another structure of this formula, one from Alexandria in space group Imm2. That structure has a formation energy of −0.373 eV per atom and 18.2 Å³ per atom, and is listed with 5 atoms in its primitive cell. On its own mesh of k-points, that structure's gap is zero in r²SCAN.", "No lower state came from starting with parallel spins."]}, "run_times": {"relaxation_and_ground_state": ["The learned potential PET-MAD, first guess at the structure, which DFT may not use (5 atoms): 10 s on 4 vCPUs (AMD EPYC).", "r²SCAN single point, 5 runs (5 atoms): from 9 s (100 k-points, spin-polarised) to 10 s (400 k-points, spin-polarised, light settings) on 4 vCPUs (Intel Xeon), summing to 48 s.", "r²SCAN relaxation, 2 runs (5 atoms): 12 s (400 k-points, 6 steps) and 27 s (972 k-points, 3 steps) on 4 vCPUs (Intel Xeon).", "r²SCAN single point with band energies (5 atoms, 512 k-points, bands at 210 k-points): 25 s on 4 vCPUs (Intel Xeon).", "Together these used 8.1 vCPU-minutes."]}}